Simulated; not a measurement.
{"step": "AlI* → Al* + I*", "face": "θ-CuAl₂(101)", "about": "Part of a network of reactions for the thermal atomic layer deposition of CuAl2 on itself. The slab was cut from the crystal at rev-vdW-DF2's lattice (a = 6.044, c = 4.870 Å), and is 6.3 Å thick, with its lowest 42% of atoms held and Al and Cu outermost. In rev-vdW-DF2 its surface energy is 20% above that of the lowest face that was tried, (001), at chemical potentials midway between those of the film's equilibria with its two neighbouring solids. In rev-vdW-DF2's tests of this slab with Cl, CO and an adatom, a finer k-mesh than the energies' moved an energy of adsorption by up to 0.03 eV (2.5%), a wider cell (where the site was the same) by 0.01 eV (1.1%), and more held layers by 0.11 eV (10.4%), where the percentages are of those energies' mean size. By rev-vdW-DF2's static energies this ending would take up more Al even at the film's Al-poor limit, so a lone fragment here binds to a face that would probably be partly covered. The film is taken to be this form of the crystal, though it may grow in another, or be amorphous.", "method": "Plane-wave PAW DFT in our DFT code. rev-vdW-DF2 made the structures and vibrations, from starts that learned potentials proposed, and r²SCAN+rVV10, optB88-vdW and RPBE are single points on those structures. optB88-vdW is close kin to rev-vdW-DF2, so their agreement shows little, and RPBE has no dispersion, so it binds large fragments too weakly. A star marks what is adsorbed. Each fragment is alone in its cell on a clean face, where a film that grows is crowded and rough. Energies are electronic, with no zero-point energy unless they say so. The slab is Al48Cu24, with its lowest 30 atoms held, in a cell of 1.41 nm² by 22.5 Å, with a dipole correction. Its k-mesh is 2×2 shifted for structures and 3×3 shifted for energies, which are extrapolated from a Gaussian smearing of 0.2 eV. Each energy had a search for lower electronic states. rev-vdW-DF2's also tested for a magnet, and the other methods have spin only where it found one. Wavenumbers are with the slab held still, so by the reduced mass the stretch of a bond to one of its atoms is too low, by up to about half where that atom is much the lighter. Reactants and products are each at their lowest found, and apart, from runs that aren't among those timed here. Free molecules and solids were relaxed in rev-vdW-DF2 too, in cells and meshes of their own, and each method has one cutoff for them and the slab. Atoms count as bonded within 1.22 times the sum of their covalent radii plus 0.1 Å, and hollows of different stacking aren't told apart.", "search": "The learned potential PET-MAD began 18 scans and 40 guesses with the bonds half made, and refined the lowest, which it also tried at 24 other places. Another learned potential climbed from 32 copies of the lowest tops. DFT tried 3 of the lowest paths, and a lower one may exist. Moves between sites and conformers are taken to be faster than the step. One calculator jumped between all these structures, which is the likely cause of any warning on its trajectory's energy.", "known_errors": ["Against 15 barriers of small molecules on Ru, Rh, Ir and NiAl, derived from measurements (three are those of functionals that match molecular beams, one of them RPBE), the mean absolute error was 0.41 eV (46% of the mean size) in rev-vdW-DF2, 0.50 (55%) in r²SCAN+rVV10, 0.35 (39%) in optB88-vdW and 0.16 (18%) in RPBE. On average rev-vdW-DF2 put the 7 from the gas 0.56 eV (77%) too low, the 5 splittings on the surface 0.29 eV (31%) too low and the 3 recombinations 0.28 eV (22%) too high. In rev-vdW-DF2, 29 differences between them of over 0.2 eV (0.87 on average) were 58% off, and 86% had the right sign. So rev-vdW-DF2 missed our pass mark (0.2 eV and 25%, with differences under 50% off and 85% right in sign). RPBE met it. Trends between faces are barely tested. No measured case had a halogen, a precursor or a large ligand, or was on Mo or a silicide.", "In all 26 whole reactions that were checked against tabulated enthalpies (of metal halides, carbonyls and RuO₄), all four methods put the way from the gaseous precursor to the film too far uphill, by a mean 1.6 to 1.9 eV a molecule (47% to 57% of the mean size). Their spread doesn't show this error, and how it's shared among the steps is unknown.", "A random 162 steps were searched again on PET-MAD alone, about three times as hard and from another seed. In rev-vdW-DF2 its top was over 0.1 eV lower (about 14% of a typical barrier) in 24, and that much higher in 11. Only 10 of the lower ones were converged saddles that lead to the products, and those were at most 0.5 eV lower.", "As a test of the program alone, VASP made r²SCAN+rVV10 single points on the same structures for 1099 steps of smaller fragments without spin. Its barriers differed from our DFT code's by a mean 0.004 eV (0.6% of their mean size), and by at most 0.03."], "outcome": "The top is a saddle that was converged on DFT's forces, with a negative curvature along its mode. DFT relaxations from its two sides gave the structures before and after it. Those could stop at 0.05 eV/Å, so either may be a shelf and no true minimum.", "top_above_the_reactants_eV": {"rev-vdW-DF2": 0.21, "r²SCAN+rVV10": 0.15, "optB88-vdW": 0.24, "RPBE": 0.37, "range": "0.22 eV, 91% of their mean size (0.09 eV without RPBE)"}, "top_above_the_free_molecule_eV": {"rev-vdW-DF2": -1.8, "r²SCAN+rVV10": -2.34, "optB88-vdW": -1.67, "RPBE": -1.37, "range": "0.97 eV, 54% of their mean size (0.67 eV without RPBE)", "signs": "agree"}, "reaction_energy_eV": {"rev-vdW-DF2": -0.2, "r²SCAN+rVV10": -0.33, "optB88-vdW": -0.16, "RPBE": 0.01, "range": "0.34 eV, 194% of their mean size (0.17 eV without RPBE)", "signs": "too near zero to tell"}, "rates": {"about": "By transition-state theory, at kT/h over the highest in free energy of the top and the two sides, with no tunnelling, diffusion or count of equivalent paths. Where two fragments meet, a constant is per site, and is to be multiplied by both coverages. The adsorbate's atoms vibrate harmonically on a rigid slab, with imaginary modes and those under 50 cm⁻¹ raised to that, which understates the entropy of what is loosely bound.", "°C": [200, 300, 400], "forward": {"rev-vdW-DF2_zero_point_change_to_the_top_eV": -0.01, "rev-vdW-DF2_prefactor_over_the_top_at_300_°C_per_s": "1.4e+12", "log10_rate_constant_per_s": {"rev-vdW-DF2": [10.0, 10.4, 10.6], "r²SCAN+rVV10": [10.6, 10.8, 11.0], "optB88-vdW": [9.6, 10.1, 10.4], "RPBE": [8.3, 9.0, 9.4], "range": [2.3, 1.8, 1.6], "range_without_RPBE": [1.0, 0.7, 0.6]}}, "backward": {"rev-vdW-DF2_zero_point_change_to_the_top_eV": 0.0, "rev-vdW-DF2_prefactor_over_the_top_at_300_°C_per_s": "2.1e+12", "log10_rate_constant_per_s": {"rev-vdW-DF2": [8.0, 8.8, 9.3], "r²SCAN+rVV10": [7.2, 8.1, 8.7], "optB88-vdW": [8.0, 8.8, 9.3], "RPBE": [8.5, 9.2, 9.7], "range": [1.3, 1.1, 1.0], "range_without_RPBE": [0.8, 0.7, 0.6]}}, "from_the_gas": {"about": "Of an ideal gas that is trapped at every collision, and then either leaves or takes this step, on 15 sites a nm².", "collisions_per_site_and_s_at_10_Pa": [6500.0, 5900.0, 5500.0], "log10_chance_per_collision": {"rev-vdW-DF2": [0.0, 0.0, 0.0], "r²SCAN+rVV10": [0.0, 0.0, 0.0], "optB88-vdW": [0.0, 0.0, 0.0], "RPBE": [0.0, 0.0, 0.0], "range": [0.0, 0.0, 0.0], "range_without_RPBE": [0.0, 0.0, 0.0]}}}, "in_rev-vdW-DF2": {"apart": {"AlI*": "Al to 5 Al and 1 Cu", "Al*": "Al to 5 Al and 1 Cu", "I*": "I to 1 Al and 1 Cu"}, "along_the_path": {"before": {"eV_against_the_top_on_the_structures_mesh": -0.22, "parting_Al1–I2_Å": 2.53, "bonded": "Al to 5 Al and 1 Cu"}, "top": {"eV_against_the_top_on_the_structures_mesh": 0.0, "parting_Al1–I2_Å": 2.83, "bonded": "Al to 5 Al and 1 Cu; I to 1 Al"}, "after": {"eV_against_the_top_on_the_structures_mesh": -0.38, "parting_Al1–I2_Å": 4.13, "bonded": "Al to 5 Al and 1 Cu; I to 1 Al and 1 Cu"}}, "at_the_top": {"bonds_to_the_slab_Å": {"Al1–Cu(s)": [2.47], "Al1–Al(s)": [2.71, 2.75, 2.81, 2.83, 2.91], "I2–Al(s)": [2.88]}, "own_bonds_Å": {"Al1–I2": 2.83}, "bader_charge_e": -0.11, "bader_charges_e": {"Al1": 0.51, "I2": -0.63}, "work_function_eV": {"clean": 4.6, "with_it": 4.53}, "d_band_centre_of_the_bonded_atoms_when_clean_eV": -3.3, "largest_move_of_a_slab_atom_Å": 0.19, "wavenumbers_cm-1": "26i 25 75 156 180 269", "structure_Å": "Al1 0.00 0.00 0.71; I2 -0.99 -1.96 2.49; Al(s) 0.22 0.39 -2.00; Al(s) 1.34 -2.09 -0.81; Al(s) -1.77 1.77 -0.58; Cu(s) 2.27 0.23 -0.24; Al(s) -2.24 -1.54 -0.07; Al(s) 0.97 2.43 0.00"}}, "notes": ["No barrier was sought between the gas and its adsorbed state."], "run_times": ["a search for a fragment's poses with the learned potential PET-MAD (74 atoms): 116 s on 16 vCPUs (Intel Xeon).", "a search for a step's saddles with the learned potential PET-MAD (74 atoms): 687 s on 16 vCPUs (AMD EPYC).", "rev-vdW-DF2 search for a saddle and its ends in our DFT code, with the learned potential PET-MAD choosing the steps, 2 runs (74 atoms): 402 to 468 s each on 16 vCPUs (AMD EPYC, Intel Xeon).", "rev-vdW-DF2 relaxation of a slab in our DFT code (72 atoms): 53 s on 16 vCPUs (Intel Xeon).", "rev-vdW-DF2 single point on a slab in our DFT code, with a search for lower electronic states, 3 runs (72 to 74 atoms): 18 to 276 s each on 16 vCPUs (AMD EPYC, Intel Xeon).", "r²SCAN+rVV10 single point on a slab in our DFT code, with a search for lower electronic states, 2 runs (72 to 74 atoms): 140 to 152 s each on 16 vCPUs (AMD EPYC, Intel Xeon).", "optB88-vdW single point on a slab in our DFT code, with a search for lower electronic states, 2 runs (72 to 74 atoms): 28 to 41 s each on 16 vCPUs (AMD EPYC).", "RPBE single point on a slab in our DFT code, with a search for lower electronic states, 2 runs (72 to 74 atoms): 21 to 51 s each on 16 vCPUs (AMD EPYC).", "searches for saddles and their ends with a learned potential, and not DFT (74 atoms): 17 s on one shared H100.", "rev-vdW-DF2 force constants of an adsorbate by finite differences in our DFT code (74 atoms): 121 s on 16 vCPUs (AMD EPYC)."]}